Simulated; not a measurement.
{"formula": "Sr2ZnSnSe5", "space_group": "Cmc2_1", "property": "orbital make-up of the electronic states", "method": {"name": "r²SCAN+rVV10, with Löwdin's projections of the states", "program": "our DFT code", "known_error": "In our tests on 61 crystals, our DFT code and VASP agreed within 0.05 eV on a centre and 1 point on a share nine times in ten, but another choice of orbitals often changes a share by 10 to 60% of itself, and typically moves a centre by 0.1 eV, or by 0.3 for an early metal's d and 0.7 for a metal's p."}, "notes": ["Our DFT code projects the states on free atoms' orbitals, made orthogonal by Löwdin's method, and our own script averages over energy, so counts and shares are approximate.", "A shell's centre is the mean energy of the middle 80% of its filled states, over all its element's atoms, and its marks are the means around their 10% and 90% points. Its count includes its share of the bonds, so a formally empty shell has one too.", "In our tests against measurement (in arXiv:1505.05245 and arXiv:2007.11150), r²SCAN put the d states of Zn and Cd 1.6 to 3.2 eV too high.", "Energies are from the valence-band top, and states are counted down to −17 eV. A shell may have gaps between its marks, so its centre is a mean and needn't be a level. Weight in a distant band can pull a mark far out, and the centre too.", "The shares of the highest filled and the lowest empty state are means over any states that are degenerate with them. Those within 0.3 eV can differ, since a flatter band nearby can outweigh that state.", "The rest of the states lies in shells that aren't named, such as most elements' outer s, or in no orbital, as between the atoms. Most metals' empty p shells aren't projected on, so their neighbours' counts and shares take in part of that weight.", "The empty d shell of Sr is projected on for the shares, and not for the counts.", "The d shell of Sr is wide enough to take in part of the neighbours' states, so its weight in the filled states can be too high.", "These states are calculated without spin–orbit coupling, which would split Se 4p and Sn 5p."], "caution": "The crystal's structure or ground state is in some doubt; see the notes after the results.", "values": {"filled_shells": {"Zn 3d": {"electrons_per_atom": 10.0, "centre_eV": -6.37, "lower_mark_eV": -6.6, "upper_mark_eV": -6.1}, "Sn 5s": {"electrons_per_atom": 1.3, "centre_eV": -7.68, "lower_mark_eV": -13.2, "upper_mark_eV": -5.7}, "Sn 5p": {"electrons_per_atom": 2.0, "centre_eV": null, "lower_mark_eV": null, "upper_mark_eV": -2.2}, "Se 4p": {"electrons_per_atom": 5.0, "centre_eV": -2.03, "lower_mark_eV": -4.5, "upper_mark_eV": -0.7}}, "shares_within_0.3_eV_of_the_valence_band_top_percent": {"Se 4p": 91, "Sr 4d": 3, "Zn 3d": 2, "Sn 5p": 1, "the rest": 3}, "shares_within_0.3_eV_of_the_conduction_band_bottom_percent": {"Se 4p": 47, "Sn 5s": 27, "Sr 4d": 12, "Sn 5p": 1, "the rest": 12}, "shares_of_the_highest_filled_state_percent": {"Se 4p": 92, "Zn 3d": 2, "Sr 4d": 2, "Sn 5p": 1, "the rest": 2}, "shares_of_the_lowest_empty_state_percent": {"Se 4p": 40, "Sn 5s": 29, "Sr 4d": 14, "Sn 5p": 1, "the rest": 16}}, "structure": {"cell": {"a": 4.078, "b": 18.066, "c": 12.714}, "sites": [["Sr", "4a", 0, 0.1036, 0], ["Sr", "4a", 0, 0.125, 0.3714], ["Zn", "4a", 0, 0.4392, 0.2437], ["Sn", "4a", 0, 0.2156, 0.6572], ["Se", "4a", 0, 0.0648, 0.6367], ["Se", "4a", 0, 0.2767, 1.0108], ["Se", "4a", 0, 0.3005, 0.3049], ["Se", "4a", 0, 0.3604, 0.6804], ["Se", "4a", 0, 0.4977, 0.9066]], "relaxed_in": "r²SCAN+rVV10", "starting_structure": "a calculated one from the Alexandria database"}, "ground_state": {"method": "r²SCAN+rVV10", "program": "our DFT code", "energy_above_hull_meV_per_atom": 37, "magnetic_order": "none"}, "notes_on_the_results": {"notes": ["Part of Sn 5p lies far down, among the s bands, which pull its lower mark down to −12.7 eV, and can pull its centre too, which comes out at −5.39 eV, so neither is given as a value.", "The remaining notes are on the crystal's structure and ground state.", "In r²SCAN+rVV10, a gap as narrow as this crystal's is often half the real one, or less."]}, "run_times": {"this_property": ["Our DFT code, r²SCAN+rVV10 single point with density of states, 2 runs (18 atoms, 192 k-points, 980-point k-mesh for the density of states): 3.4 to 3.9 min each on 16 vCPUs (AMD EPYC).", "Of these, the runs added for the analysis of the shells (methods run: r²SCAN+rVV10) used 62 vCPU-minutes.", "Of these, the runs added for the analysis of the band edges (methods run: r²SCAN+rVV10) used 55 vCPU-minutes.", "A calculation may also rest on runs that weren't added for it."]}}